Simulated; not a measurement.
{"formula": "Ba4Pt2Au5", "space_group": "P2/m", "property": "relaxed structure and formation energy", "method": {"name": "r²SCAN", "program": "our DFT code", "known_error": "On alloys and other crystals with few anions or none in our tests, it missed measured formation enthalpies by 0.05 eV per atom and volumes by 1.5% on average. Its competing phases and elements may have used any of our builds. Put on one zero, their energies agreed within 0.13 meV per atom in nine of ten, but about one magnetic run in fifty ended in another state."}, "notes": ["A learned potential took the relaxation's first steps, and DFT finished it. No distortion of lower symmetry was looked for, except any that an order of spins or orbitals brings, so the crystal may be unstable against one.", "The values with spin–orbit coupling rest on a further run, with no atom moved. All the others leave it out. In our tests on six compounds, our DFT code and VASP differed by 0.01 eV per atom on average in the coupling's effect on the formation energy.", "The hull is built from a list of measured and predicted phases of these elements, in the same method. Most of those were relaxed by a learned potential and then loosely by DFT, which in a few left the potential's cell as it was.", "In our tests the cohesive energies of 22 transition metals missed by 0.4 eV per atom on average, and a compound carries its elements' errors in proportion.", "The states at the Fermi level are averaged over about 0.1 eV.", "A label such as Ba1 counts that element's sites, in the structure's order.", "The formation energy is relative to bcc Ba, fcc Pt and fcc Au.", "Our list of phases has no other structure of this formula, so none was compared."], "structure": {"cell": {"a": 7.705, "b": 4.381, "c": 9.397, "beta": 93.62}, "sites": [["Ba", "2m", 0.247, 0, 0.3859], ["Ba", "2m", 0.2852, 0, 0.8576], ["Pt", "2n", 0.4506, 0.5, 0.6324], ["Au", "1b", 0, 0.5, 0], ["Au", "2n", 0.0927, 0.5, 0.6326], ["Au", "2n", 0.3314, 0.5, 0.1301]], "relaxed_in": "r²SCAN", "before_relaxation": {"source": "a calculated one from the Alexandria database", "space_group": "P2/m", "cell": {"a": 7.823, "b": 4.408, "c": 9.491, "beta": 93.47}, "sites": [["Ba", "2m", 0.2484, 0, 0.3867], ["Ba", "2m", 0.2857, 0, 0.8567], ["Pt", "2n", 0.4485, 0.5, 0.6319], ["Au", "1b", 0, 0.5, 0], ["Au", "2n", 0.0913, 0.5, 0.6337], ["Au", "2n", 0.3364, 0.5, 0.1279]]}}, "values": {"formation_energy_eV_per_atom": -0.775, "energy_above_hull_meV_per_atom": 68, "cohesive_energy_eV_per_atom": 4.1, "band_gap_eV": 0.0, "states_at_fermi_level_per_eV_per_atom": 0.25, "unenhanced_sommerfeld_coefficient_mJ_per_K2_per_mol_of_atoms": 0.6, "density_g_per_cm3": 10.09, "volume_Å3_per_atom": 28.78, "magnetic_order": "none", "formation_energy_with_spin_orbit_eV_per_atom": -0.744, "band_gap_with_spin_orbit_eV": 0.0, "states_at_fermi_level_with_spin_orbit_per_eV_per_atom": 0.27, "dimensions_of_bonding": 3, "is_polar": false, "nearest_neighbours_Å": {"Pt–Pt": 2.65, "Pt–Au": 2.71, "Au–Au": 2.76, "Ba–Pt": 3.21, "Ba–Au": 3.33}, "neighbours": {"Ba1": "4 Pt (2 at 3.21 and 2 at 3.49 Å) and 6 Au (2 at 3.35, 2 at 3.41 and 2 at 3.46 Å)", "Ba2": "8 Au at 3.33 to 3.67 Å, 2 Pt at 3.35 Å and 1 Ba at 4.12 Å", "Pt": "1 Pt at 2.65 Å, 2 Au at 2.71 and 2.76 Å and 6 Ba (2 at 3.21, 2 at 3.35 and 2 at 3.49 Å)", "Au1": "4 Au (2 at 2.76 and 2 at 3.57 Å, the nearest two 180° apart) and 4 Ba at 3.43 Å", "Au2": "1 Pt at 2.76 Å, 2 Au at 2.79 and 3.57 Å and 6 Ba (2 at 3.33, 2 at 3.41 and 2 at 3.46 Å)", "Au3": "1 Pt at 2.71 Å, 1 Au at 2.76 Å (Pt–Au–Au 151°) and 6 Ba (2 at 3.35, 2 at 3.37 and 2 at 3.67 Å)"}, "lowest_mixture_of_other_formulas": [{"formula": "BaAu2", "space_group": "P6/mmm", "share_of_atoms": 0.682, "formation_energy_eV_per_atom": -0.816, "structure_is_from": "the Materials Project"}, {"formula": "Ba2Pt3", "space_group": "Cmce", "share_of_atoms": 0.227, "formation_energy_eV_per_atom": -0.903, "structure_is_from": "OQMD"}, {"formula": "BaPt", "space_group": "P6_3/mmc", "share_of_atoms": 0.091, "formation_energy_eV_per_atom": -0.893, "structure_is_from": "the Materials Project"}], "energy_above_that_mixture_meV_per_atom": 68}, "notes_on_the_results": {"notes": ["No lower state came from starting with parallel or opposed spins."]}, "run_times": {"relaxation_and_ground_state": ["The learned potential PET-MAD, first guess at the structure, which DFT may not use (11 atoms): 16 s on 4 vCPUs (AMD EPYC).", "Our DFT code, r²SCAN single point, 3 runs (11 atoms): from 14 s (96 k-points, light settings) to 25 s (36 k-points, spin-polarised) on 4 vCPUs, summing to 57 s.", "Our DFT code, r²SCAN single point, 9 runs: from 9 s (11 atoms, 96 k-points, spin-polarised, light settings) to 28 s (22 atoms, 60 k-points, spin-polarised, light settings) on 16 vCPUs, summing to 2.6 min.", "Our DFT code, r²SCAN relaxation (11 atoms, 120 k-points, 6 steps): 25 s on 16 vCPUs (Intel Xeon).", "Our DFT code, r²SCAN single point with band energies (11 atoms, 140 k-points, bands at 218 k-points): 17 s on 16 vCPUs (AMD EPYC).", "Our DFT code, r²SCAN single point with density of states (11 atoms, 72 k-points, 576-point k-mesh for the density of states): 19 s on 16 vCPUs (Intel Xeon).", "Our DFT code, r²SCAN+SOC single point with density of states (11 atoms, 72 k-points, 576-point k-mesh for the density of states): 50 s on 16 vCPUs (AMD EPYC).", "Together these used 76 vCPU-minutes."]}}